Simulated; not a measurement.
{"formula": "Co20Al3B6", "space_group": "Fm-3m", "property": "lattice thermal conductivity", "of": {"temperature_K": 300}, "method": {"name": "the phonons' Boltzmann equation with three-phonon, four-phonon and isotope scattering but none by electrons or spins, and wave-like tunnelling between branches, on forces from r²SCAN", "program": "The DFT code, phono3py 4.13 and FourPhonon 1.3, with our own scripts for the force constants", "known_error": "In our test on six metals, against the lattice's part in published calculations that have the electrons' scattering, three came within 15% and three were about 2 to 4 times too high, and four carbides and nitrides that we checked for their high values were 4 to 9 times too high."}, "notes": ["The crystal is taken as perfectly ordered, and any mixing of its elements on one kind of site, as in a solid solution, would usually lower the conductivity, and greatly if their masses differ widely.", "The conductivity is a mean over directions, for the perfect lattice as it is at 0 K, whether or not that survives to this temperature.", "The force constants were fitted to the forces in 28 randomly displaced supercells, without the long-range forces of Born charges, which need a gap.", "The forces are those of the ferromagnetic state that was calculated, at 0 K. Heat that the spins carry is left out, and so is their scattering of phonons. That scattering would lower the lattice's part, above all where the spins are disordered.", "In r²SCAN the crystal has no gap, or one of under 0.1 eV. Heat that electrons carry, which is most of a good metal's, is left out, and so is their scattering of phonons. In our test, InAs, InSb and black phosphorus, whose calculated gaps are under 0.1 eV, came within 13% of their measured conductivities. Cu, TiC and θ-TaN came within 15% of the lattice's part in published calculations that have that scattering, but W was 4 times as high. Al was about 2 to 3.5 times as high as published even without it. TiN, HfN, TaC and NbC, which were checked for their high values, were 4 to 9 times as high as published lattice parts.", "The strongest bonds set the cubic forces' share, which says little of a loosely held atom.", "The carriers' medians are weighted by the heat that each mode carries, and that of the free path needn't be the product of the other two. These medians follow whichever modes still carry the heat, so more scattering can raise them.", "Branches are counted from the lowest at each wavevector.", "The phonons' mesh has 125 wavevectors, and a listed mode's share of the heat is that of all its equivalent wavevectors together. The modes nearest Γ also stand for the longer waves that the mesh misses, so their shares, and those of the lowest frequencies, depend on the mesh.", "Tunnelling between branches is in the conductivity, and is left out of the shares of the heat and of the medians.", "The grains' walls are taken to scatter every phonon.", "An element's sites are numbered in the order in which the structure lists them.", "The heat capacity and the diffusivity too are the vibrations' alone.", "The supercells' electrons are smeared by 0.2 eV, which weakens any anomaly that comes from the Fermi surface.", "Wavevectors q are in the reciprocal axes of the conventional cell.", "The remaining notes are on the crystal's structure and ground state.", "r²SCAN puts the magnetic metals Cr, Fe and Co too low in energy beside many of their compounds, so one that has been made can seem unstable, most of all where that element is among its competing phases.", "r²SCAN can give a metal moments that are too large, or that the real one lacks, and can choose the wrong order."], "structure": {"cell": {"a": 10.398}, "sites": [["Co", "32f", 0.3824, 0.3824, 0.3824], ["Co", "48h", 0, 0.1719, 0.1719], ["Al", "4a", 0, 0, 0], ["Al", "8c", 0.25, 0.25, 0.25], ["B", "24e", 0.2757, 0, 0]], "relaxed_in": "r²SCAN", "starting_structure": "a calculated one from the Materials Project"}, "values": {"conductivity_W_per_m_K": 9.1, "isotopically_pure_conductivity_W_per_m_K": 9.1, "conductivity_in_100_nm_grains_W_per_m_K": 6.0, "frequency_below_which_heat_is_carried_in_100_nm_grains_cm-1": {"50%": 96, "90%": 195}, "percent_of_heat_by_the_lowest_three_branches_in_100_nm_grains": 52, "lattice_thermal_diffusivity_mm2_per_s": 2.5, "isochoric_heat_capacity_MJ_per_m3_K": 3.59, "heat_carriers": {"median_free_path_nm": 42, "median_speed_km_per_s": 3.4, "median_lifetime_ps": 9.4, "percent_of_heat_capacity_that_carries_half_the_heat": 0.67}, "frequency_below_which_heat_is_carried_cm-1": {"50%": 80, "90%": 167}, "percent_of_heat_by_frequency_cm-1": {"0 to 50": 15, "50 to 75": 20, "75 to 100": 26, "100 to 125": 10, "125 to 150": 14, "150 to 175": 6, "175 to 200": 3, "200 to 225": 2, "over 225": 4}, "percent_of_heat_by_branch": {"1": 23, "2": 19, "3": 20, "4": 2, "5": 6, "6": 0, "7 to 87": 29}, "modes_that_carry_the_most_heat": [{"branch": 3, "at": "q = (1/5, 1/5, 1/5)", "equivalent_wavevectors": 8, "frequency_cm-1": 78, "speed_km_per_s": 6.7, "lifetime_ps": 11, "percent_of_heat": 9.9}, {"branch": 3, "at": "q = (2/5, 0, 0)", "equivalent_wavevectors": 6, "frequency_cm-1": 83, "speed_km_per_s": 6.0, "lifetime_ps": 17, "percent_of_heat": 8.7}, {"branch": 1, "at": "q = (1/5, 1/5, 1/5)", "equivalent_wavevectors": 8, "frequency_cm-1": 39, "speed_km_per_s": 3.4, "lifetime_ps": 33, "percent_of_heat": 7.5}, {"branch": 2, "at": "q = (1/5, 1/5, 1/5)", "equivalent_wavevectors": 8, "frequency_cm-1": 39, "speed_km_per_s": 3.4, "lifetime_ps": 33, "percent_of_heat": 7.5}, {"branch": 8, "at": "q = (3/5, 1/5, 1/5)", "equivalent_wavevectors": 24, "frequency_cm-1": 135, "speed_km_per_s": 4.4, "lifetime_ps": 9.3, "percent_of_heat": 7.4}, {"branch": 1, "at": "q = (2/5, 0, 0)", "equivalent_wavevectors": 6, "frequency_cm-1": 50, "speed_km_per_s": 3.8, "lifetime_ps": 23, "percent_of_heat": 4.6}, {"branch": 2, "at": "q = (2/5, 0, 0)", "equivalent_wavevectors": 6, "frequency_cm-1": 50, "speed_km_per_s": 3.8, "lifetime_ps": 23, "percent_of_heat": 4.6}, {"branch": 5, "at": "q = (2/5, 2/5, 0)", "equivalent_wavevectors": 12, "frequency_cm-1": 119, "speed_km_per_s": 4.8, "lifetime_ps": 8.9, "percent_of_heat": 4.5}], "heat_capacity_weighted_anharmonic_linewidth_percent_of_frequency": 0.91, "cubic_forces_at_classical_thermal_displacements_percent_of_harmonic": 16, "four_phonon_percent_of_heat_carrying_phonons_scattering": 4, "tunnelling_percent_of_conductivity": 5}, "ground_state": {"method": "r²SCAN", "program": "dft", "energy_above_hull_meV_per_atom": 34, "magnetic_order": "ferromagnetic"}, "notes_on_the_results": {"notes": ["The conductivity would be 4% higher without four-phonon scattering, and unchanged in the relaxation-time approximation.", "Our own correction for the longest sound waves, which phono3py's mesh samples poorly, gives 20% of the conductivity.", "Tunnelling isn't calculated again for the mean values without four-phonon scattering, with one isotope of each element and in grains, but is held at 0.43 W/(m K).", "By the fitted force constants, the lowest optical mode at Γ is 129 cm⁻¹, with 73% of its kinetic energy on Co (73% on Co1) and 27% on Al (27% on Al2); and the lowest mode of the waves that double the cell, at L, is 87 cm⁻¹, moving the atoms mostly across the wavevector, with 88% of its kinetic energy on Co (47% on Co1 and 41% on Co2).", "A separate calculation of its harmonic spectrum, by frozen waves, found no imaginary mode at its own wavevectors."]}, "run_times": {"this_property": ["Drawing of randomly displaced supercells: 2 s on 4 vCPUs (AMD EPYC).", "r²SCAN single point, 30 runs (spin-polarised): from 4.0 min (87 atoms, 32 k-points) to 14 min (145 atoms, 16 k-points) on 16 vCPUs (AMD EPYC), summing to 3.1 h.", "r²SCAN single point, 2 runs (145 atoms, 50 k-points, spin-polarised): 8.3 to 9.4 min each on 32 vCPUs (AMD EPYC).", "phono3py and FourPhonon, phonon Boltzmann transport with three-phonon scattering and randomly sampled four-phonon processes, after a fit of force constants to given forces (29 atoms, 125 three-phonon q-points): 72 s on 16 vCPUs (AMD EPYC).", "Together these used 59 vCPU-hours."]}}